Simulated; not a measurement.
{"formula": "VSi2", "space_group": "P6_422", "property": "a calculation that gave no result", "of": {"calculation": "the phonons' Boltzmann equation", "settings": {"functional": "r2SCAN", "temperature": 300, "grain": 100}}, "method": {"name": "the phonons' Boltzmann equation, for the crystal as relaxed in r²SCAN", "program": "dft"}, "caution": "The crystal's structure or ground state is in some doubt; see the notes after the results.", "structure": {"cell": {"a": 4.53, "c": 6.325}, "sites": [["V", "3c", 0.5, 0, 0], ["Si", "6i", 0.1626, 0.3252, 0]], "relaxed_in": "r²SCAN", "starting_structure": "a measured one from the Crystallography Open Database"}, "ground_state": {"method": "r²SCAN", "program": "dft", "energy_above_hull_meV_per_atom": 0, "magnetic_order": "ferromagnetic", "kind_of_order_is_decided_in_this_method": false}, "notes_on_the_results": {"notes": ["The conductivity isn't settled, since in 2 of the first 2 pairs of displaced supercells the electrons settled with other magnetic moments than the crystal's at rest. The supercells have other k-points and another smearing than the ground state, which can change a metal's moments too.", "The remaining notes are on the crystal's structure and ground state.", "The magnetic order is undecided, since the lowest states are too close to rank with confidence. DFT often gives a metal weak moments that the real one lacks, so this one's may not be real."]}, "run_times": {"this_calculation": ["Drawing of randomly displaced supercells: 1 s on 4 vCPUs (AMD EPYC).", "r²SCAN single point, 4 runs (48 k-points, spin-polarised): from 53 s (27 atoms) to 7.6 min (45 atoms) on 16 vCPUs, summing to 13 min.", "Together these used 3.4 vCPU-hours."]}}